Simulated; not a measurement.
{"material": "NaTaO₃/La₀.₅Bi₀.₅AlO₃ on La₀.₅Bi₀.₅AlO₃(001)", "family": "junctions of perovskite oxides", "design": {"substrate": "La0.5Bi0.5AlO3", "face": "001", "first": "NaTaO3", "second": "La0.5Bi0.5AlO3"}, "junction": "NaTaO₃/La₀.₅Bi₀.₅AlO₃ on La₀.₅Bi₀.₅AlO₃(001)", "structure": "perovskite", "substrate": "La₀.₅Bi₀.₅AlO₃", "face": "(001)", "method": {"program": "dft", "version": "0.2.0 for most permittivities and relaxations of superlattices", "settings": "PAW at 520 eV. Each layer is relaxed in r²SCAN as a strained bulk crystal. Its band edges are those of a dielectric-dependent hybrid, which is PBE0 with its share of exact exchange set once to the inverse of the layer's electronic permittivity in r²SCAN. r²SCAN adds the shifts from a finer k-mesh and from spin–orbit coupling. The potentials at the atoms of an r²SCAN superlattice line up the two layers, whose middles are held while the interfaces relax, and the barriers are the mean of its two interfaces'."}, "check_against_measurements": {"summary": "The barrier for holes was compared with five measured junctions (Schafranek et al., 2011; Treske et al., 2015; Baniecki et al., 2017; Kim et al., 2019; Hoffmann et al., 2026), which are too few for a verdict. Two of the five are photoemission values that their authors think 0.3 and 0.4 eV too small, and two more junctions were left out since laboratories disagree. Its mean error was 0.58 eV in a value, more than the measured values' mean size of 0.34 eV, and 0.43 eV in a change between two junctions, which beats predicting no change (0.73 eV) only through one of the five. Two barriers calculated as 1.1 eV were measured as 0.16 and 0.30 eV, and one calculated as −0.54 eV as 0.15 eV. HSE06, which hadn't been chosen beforehand, did better on the same five, with 0.37 eV in a value and 0.16 eV in a change. The barrier for electrons did worse than predicting no change, with a mean error of 1.2 eV on six junctions, whose values were derived from valence offsets and gaps, or from tunnelling fits that their authors call underestimates (Kim et al., 2017 and 2019; Cho et al., 2021). Alloys and the gaps are unchecked.", "properties": {"barrier for holes": {"bar": "missed, with too few cases, an error in a change of 0.43 eV, against a bar of 0.35 and 0.73 for predicting no change, and an error in a value of 0.58 eV, against a bar of 0.17", "least_change_taken_as_resolved": "0.75 eV"}}, "failed": {"barrier for electrons": "an error in a change of 0.83 eV, against a bar of 0.13 and 0.27 for predicting no change"}}, "warnings": "An alloy is one small ordered cell, the interfaces are undoped, and the atoms don't vibrate. Whether a layer could be grown, or would relax its strain, separate or take another structure, is untested. Each bulk layer keeps a centre of inversion, so a ferroelectric is calculated unpolarised. The superlattice's free planes can polarise. In five junctions with a titanate, barring their moves in the plane changed the r²SCAN line-up by up to 0.05 eV. Relaxed in the DFT code's r²SCAN, eleven alloys' lattice constants lay from 0.1% below to 0.8% above the interpolated ones, so an alloy's strains can be out by that much. Two B cations in equal amounts are in rock-salt order, whose gap may be far from a random alloy's. The layers share an AO plane at one interface and a BO₂ plane at the other, and the barriers are the mean of the two. Those planes leave no charge even where the cations' valences differ, so any electron gas is left out.", "definitions": "The barrier for electrons is the second layer's conduction edge less the first's, and that for holes is the first's valence edge less the second's. Of the four methods, the last is the result, and the only one that the check against measurements speaks of. The substrate only sets the lattice in the plane. Strain is positive under tension, against a lattice that in an alloy is interpolated linearly between calculated ones.", "barriers_from_the_first_layer_into_the_second_eV": {"r²SCAN": {"electrons": 1.302, "holes": -0.384}, "HSE06": {"electrons": 1.158, "holes": -0.481}, "dielectric-dependent hybrid": {"electrons": 1.116, "holes": -0.544}, "that hybrid with spin–orbit coupling": {"electrons": 0.241, "holes": -0.541}}, "calculated_alignment": "staggered (type II)", "layers": [{"material": "NaTaO₃", "is_an_ordered_model_of_an_alloy": false, "strains_along_the_cell_vectors_in_the_plane_percent": [-2.44, -2.44], "principal_strains_in_the_plane_percent": [-2.44, -2.44], "strain_along_the_growth_percent": 1.22, "mean_bonds_A": {"Ta–O": 1.97}, "mean_B_O_B_angles_degrees": {"in the plane": 150.5, "across the plane": 161.0}, "electronic_permittivity_r2scan": 4.75, "share_of_exact_exchange": 0.21, "orbitals_of_the_edges_r2scan": {"valence": {"O 2p": 0.992}, "conduction": {"O 2p": 0.014, "Ta 5d": 0.986}}, "gap_eV": {"r²SCAN": 3.208, "HSE06": 4.193, "dielectric-dependent hybrid": 4.589, "that hybrid with spin–orbit coupling": 4.473}, "structure_before_relaxing_A": {"symbols": ["O", "O", "O", "O", "O", "O", "O", "O", "O", "O", "O", "O", "Ta", "Ta", "Ta", "Ta", "Na", "Na", "Na", "Na"], "cell": [[5.356, 0.0, 0.0], [0.0, 5.356, 0.0], [0.0, 0.0, 7.880985]], "positions": [[1.2051, 1.4729, -0.197], [3.8831, 1.2051, 0.197], [1.4729, 4.1509, -0.197], [4.1509, 3.8831, 0.197], [0.267833, 0.0, 1.970246], [2.410167, 2.678, 1.970246], [1.2051, 1.4729, 4.137493], [3.8831, 1.2051, 3.743493], [1.4729, 4.1509, 4.137493], [4.1509, 3.8831, 3.743493], [-0.267833, 0.0, 5.910739], [2.945833, 2.678, 5.910739], [0.0, 0.0, 0.0], [2.678, 2.678, 0.0], [0.0, 0.0, 3.940493], [2.678, 2.678, 3.940493], [2.678, 0.0, 1.970246], [0.0, 2.678, 1.970246], [2.678, 0.0, 5.910739], [0.0, 2.678, 5.910739]]}, "structure_after_relaxing_A": {"symbols": ["O", "O", "O", "O", "O", "O", "O", "O", "O", "O", "O", "O", "Ta", "Ta", "Ta", "Ta", "Na", "Na", "Na", "Na"], "cell": [[5.356, 0.0, 0.0], [0.0, 5.356, 0.0], [0.0, 0.0, 7.860068]], "positions": [[1.029323, 1.646677, 7.620151], [3.707323, 1.031323, 0.239918], [1.648677, 4.324677, 7.620151], [4.326677, 3.709323, 0.239918], [0.317866, 0.08571, 1.965017], [2.360134, 2.76371, 1.965017], [1.029323, 1.646677, 4.169952], [3.707323, 1.031323, 3.690117], [1.648677, 4.324677, 4.169952], [4.326677, 3.709323, 3.690117], [5.038134, -0.08571, 5.895051], [2.995866, 2.59229, 5.895051], [0.0, 0.0, -0.0], [2.678, 2.678, -0.0], [0.0, 0.0, 3.930034], [2.678, 2.678, 3.930034], [2.668278, -0.138746, 1.965017], [0.009722, 2.539254, 1.965017], [2.687722, 0.138746, 5.895051], [-0.009722, 2.816746, 5.895051]]}}, {"material": "La₀.₅Bi₀.₅AlO₃", "is_an_ordered_model_of_an_alloy": true, "strains_along_the_cell_vectors_in_the_plane_percent": [0.0, 0.0], "principal_strains_in_the_plane_percent": [0.0, 0.0], "strain_along_the_growth_percent": 0.06, "mean_bonds_A": {"Al–O": 1.91}, "mean_B_O_B_angles_degrees": {"in the plane": 166.4, "across the plane": 163.5}, "electronic_permittivity_r2scan": 5.12, "share_of_exact_exchange": 0.195, "orbitals_of_the_edges_r2scan": {"valence": {"O 2p": 0.826, "Al 3p": 0.007, "La 5d": 0.006, "Bi 6s": 0.146, "Bi 6p": 0.008}, "conduction": {"O 2s": 0.063, "O 2p": 0.127, "La 5p": 0.007, "La 5d": 0.052, "La 4f": 0.092, "Bi 6p": 0.649}}, "gap_eV": {"r²SCAN": 4.126, "HSE06": 4.87, "dielectric-dependent hybrid": 5.161, "that hybrid with spin–orbit coupling": 4.173}, "structure_before_relaxing_A": {"symbols": ["O", "O", "O", "O", "O", "O", "O", "O", "O", "O", "O", "O", "Al", "Al", "Al", "Al", "La", "Bi", "La", "Bi"], "cell": [[5.356, 0.0, 0.0], [0.0, 5.356, 0.0], [0.0, 0.0, 7.575]], "positions": [[1.2051, 1.4729, -0.189363], [3.8831, 1.2051, 0.189363], [1.4729, 4.1509, -0.189363], [4.1509, 3.8831, 0.189363], [0.267817, 0.0, 1.89375], [2.410183, 2.678, 1.89375], [1.2051, 1.4729, 3.976863], [3.8831, 1.2051, 3.598137], [1.4729, 4.1509, 3.976863], [4.1509, 3.8831, 3.598137], [-0.267817, 0.0, 5.68125], [2.945817, 2.678, 5.68125], [0.0, 0.0, 0.0], [2.678, 2.678, 0.0], [0.0, 0.0, 3.7875], [2.678, 2.678, 3.7875], [2.678, 0.0, 1.89375], [0.0, 2.678, 1.89375], [2.678, 0.0, 5.68125], [0.0, 2.678, 5.68125]]}, "structure_after_relaxing_A": {"symbols": ["O", "O", "O", "O", "O", "O", "O", "O", "O", "O", "O", "O", "Al", "Al", "Al", "Al", "La", "Bi", "La", "Bi"], "cell": [[5.356, 0.0, 0.0], [0.0, 5.356, 0.0], [0.0, 0.0, 7.579786]], "positions": [[1.245554, 1.432412, 7.391999], [3.920301, 1.238928, 0.172394], [1.435699, 4.117072, 7.407392], [4.110446, 3.923588, 0.187787], [0.234187, 0.116531, 1.894946], [2.390409, 2.665389, 1.894946], [1.245554, 1.432412, 3.97768], [3.920301, 1.238928, 3.617499], [1.435699, 4.117072, 3.962287], [4.110446, 3.923588, 3.602106], [5.121813, -0.116531, 5.684839], [2.965591, 2.690611, 5.684839], [-0.0, -0.0, -0.0], [2.678, 2.678, -0.0], [-0.0, -0.0, 3.789893], [2.678, 2.678, 3.789893], [2.708336, -0.082367, 1.894946], [0.036432, 2.466905, 1.894946], [2.647664, 0.082367, 5.684839], [-0.036432, 2.889095, 5.684839]]}}], "superlattice": {"thicknesses_A": {"La₀.₅Bi₀.₅AlO₃": 20.8, "NaTaO₃": 25.5}, "atoms_held": [1, 3, 6, 8, 11, 14, 17, 20, 23, 26, 29, 31, 34, 36, 39, 42, 45, 48, 51, 53, 56, 59, 63, 66, 70, 73, 76, 79, 82, 85, 89, 92, 95, 98, 102, 105, 108, 111, 115, 118], "structure_before_relaxing_A": {"symbols": ["O", "O", "O", "O", "O", "O", "O", "O", "O", "O", "O", "O", "O", "O", "O", "O", "O", "O", "O", "O", "O", "O", "O", "O", "O", "O", "O", "O", "O", "O", "O", "O", "O", "Al", "Al", "Al", "Al", "Al", "Al", "Al", "Al", "Al", "Al", "Al", "La", "La", "La", "Bi", "Bi", "Bi", "La", "La", "Bi", "Bi", "Bi", "O", "O", "O", "O", "O", "O", "O", "O", "O", "O", "O", "O", "O", "O", "O", "O", "O", "O", "O", "O", "O", "O", "O", "O", "O", "O", "O", "O", "O", "O", "O", "O", "O", "O", "O", "O", "O", "O", "O", "Ta", "Ta", "Ta", "Ta", "Ta", "Ta", "Ta", "Ta", "Ta", "Ta", "Ta", "Ta", "Ta", "Na", "Na", "Na", "Na", "Na", "Na", "Na", "Na", "Na", "Na", "Na", "Na", "Na"], "cell": [[5.356, 0.0, 0.0], [0.0, 5.356, 0.0], [0.0, 0.0, 46.389633]], "positions": [[1.245554, 1.432412, 46.201846], [1.245554, 1.432412, 7.391999], [1.245554, 1.432412, 14.971785], [3.920301, 1.238928, 7.75218], [3.920301, 1.238928, 15.331966], [1.435699, 4.117072, 46.217239], [1.435699, 4.117072, 7.407392], [1.435699, 4.117072, 14.987178], [4.110446, 3.923588, 7.767573], [4.110446, 3.923588, 15.347359], [0.234187, 0.116531, 1.894946], [0.234187, 0.116531, 9.474732], [0.234187, 0.116531, 17.054518], [2.390409, 2.665389, 1.894946], [2.390409, 2.665389, 9.474732], [2.390409, 2.665389, 17.054518], [1.245554, 1.432412, 3.97768], [1.245554, 1.432412, 11.557466], [1.245554, 1.432412, 19.137252], [3.920301, 1.238928, 3.617499], [3.920301, 1.238928, 11.197285], [3.920301, 1.238928, 18.777071], [1.435699, 4.117072, 3.962287], [1.435699, 4.117072, 11.542073], [1.435699, 4.117072, 19.121859], [4.110446, 3.923588, 3.602106], [4.110446, 3.923588, 11.181892], [4.110446, 3.923588, 18.761678], [5.121813, 5.239469, 5.684839], [5.121813, 5.239469, 13.264625], [2.965591, 2.690611, 5.684839], [2.965591, 2.690611, 13.264625], [2.965591, 2.690611, 20.844411], [0.0, -0.0, 0.0], [0.0, -0.0, 7.579786], [0.0, -0.0, 15.159572], [2.678, 2.678, 7.579786], [2.678, 2.678, 15.159572], [0.0, -0.0, 3.789893], [0.0, -0.0, 11.369679], [0.0, -0.0, 18.949465], [2.678, 2.678, 3.789893], [2.678, 2.678, 11.369679], [2.678, 2.678, 18.949465], [2.708336, 5.273633, 1.894946], [2.708336, 5.273633, 9.474732], [2.708336, 5.273633, 17.054518], [0.036432, 2.466905, 1.894946], [0.036432, 2.466905, 9.474732], [0.036432, 2.466905, 17.054518], [2.647664, 0.082367, 5.684839], [2.647664, 0.082367, 13.264625], [5.319568, 2.889095, 5.684839], [5.319568, 2.889095, 13.264625], [5.319568, 2.889095, 20.844411], [1.029323, 1.646677, 22.569511], [1.029323, 1.646677, 30.429579], [1.029323, 1.646677, 38.289647], [3.707323, 1.031323, 23.049346], [3.707323, 1.031323, 30.909414], [3.707323, 1.031323, 38.769482], [3.707323, 1.031323, 0.239918], [1.648677, 4.324677, 22.569511], [1.648677, 4.324677, 30.429579], [1.648677, 4.324677, 38.289647], [4.326677, 3.709323, 23.049346], [4.326677, 3.709323, 30.909414], [4.326677, 3.709323, 38.769482], [4.326677, 3.709323, 0.239918], [0.317866, 0.08571, 24.774445], [0.317866, 0.08571, 32.634513], [0.317866, 0.08571, 40.494581], [2.360134, 2.76371, 24.774445], [2.360134, 2.76371, 32.634513], [2.360134, 2.76371, 40.494581], [1.029323, 1.646677, 26.97938], [1.029323, 1.646677, 34.839448], [1.029323, 1.646677, 42.699516], [3.707323, 1.031323, 26.499545], [3.707323, 1.031323, 34.359613], [3.707323, 1.031323, 42.219681], [1.648677, 4.324677, 26.97938], [1.648677, 4.324677, 34.839448], [1.648677, 4.324677, 42.699516], [4.326677, 3.709323, 26.499545], [4.326677, 3.709323, 34.359613], [4.326677, 3.709323, 42.219681], [5.038134, 5.27029, 20.844411], [5.038134, 5.27029, 28.704479], [5.038134, 5.27029, 36.564547], [5.038134, 5.27029, 44.424615], [2.995866, 2.59229, 28.704479], [2.995866, 2.59229, 36.564547], [2.995866, 2.59229, 44.424615], [0.0, -0.0, 22.809428], [0.0, -0.0, 30.669496], [0.0, -0.0, 38.529564], [2.678, 2.678, 22.809428], [2.678, 2.678, 30.669496], [2.678, 2.678, 38.529564], [2.678, 2.678, -0.0], [0.0, -0.0, 26.739462], [0.0, -0.0, 34.59953], [0.0, -0.0, 42.459598], [2.678, 2.678, 26.739462], [2.678, 2.678, 34.59953], [2.678, 2.678, 42.459598], [2.668278, 5.217254, 24.774445], [2.668278, 5.217254, 32.634513], [2.668278, 5.217254, 40.494581], [0.009722, 2.539254, 24.774445], [0.009722, 2.539254, 32.634513], [0.009722, 2.539254, 40.494581], [2.687722, 0.138746, 20.844411], [2.687722, 0.138746, 28.704479], [2.687722, 0.138746, 36.564547], [2.687722, 0.138746, 44.424615], [5.346278, 2.816746, 28.704479], [5.346278, 2.816746, 36.564547], [5.346278, 2.816746, 44.424615]]}, "structure_after_relaxing_A": {"symbols": ["O", "O", "O", "O", "O", "O", "O", "O", "O", "O", "O", "O", "O", "O", "O", "O", "O", "O", "O", "O", "O", "O", "O", "O", "O", "O", "O", "O", "O", "O", "O", "O", "O", "Al", "Al", "Al", "Al", "Al", "Al", "Al", "Al", "Al", "Al", "Al", "La", "La", "La", "Bi", "Bi", "Bi", "La", "La", "Bi", "Bi", "Bi", "O", "O", "O", "O", "O", "O", "O", "O", "O", "O", "O", "O", "O", "O", "O", "O", "O", "O", "O", "O", "O", "O", "O", "O", "O", "O", "O", "O", "O", "O", "O", "O", "O", "O", "O", "O", "O", "O", "O", "Ta", "Ta", "Ta", "Ta", "Ta", "Ta", "Ta", "Ta", "Ta", "Ta", "Ta", "Ta", "Ta", "Na", "Na", "Na", "Na", "Na", "Na", "Na", "Na", "Na", "Na", "Na", "Na", "Na"], "cell": [[5.356, 0.0, 0.0], [0.0, 5.356, 0.0], [0.0, 0.0, 46.389633]], "positions": [[1.131916, 1.530296, 46.221481], [1.245554, 1.432412, 7.391999], [1.227485, 1.44678, 14.974993], [3.920301, 1.238928, 7.75218], [3.906351, 1.222014, 15.33494], [1.503732, 4.280102, 46.209464], [1.435699, 4.117072, 7.407392], [1.444426, 4.125335, 14.982155], [4.110446, 3.923588, 7.767573], [4.117063, 3.913921, 15.328665], [0.248633, 0.148247, 1.907007], [0.234187, 0.116531, 9.474732], [0.234389, 0.102457, 17.04507], [2.396284, 2.683166, 1.932253], [2.390409, 2.665389, 9.474732], [2.411009, 2.679414, 17.04549], [1.407287, 1.282084, 3.987124], [1.245554, 1.432412, 11.557466], [1.223183, 1.454212, 19.074077], [4.069129, 1.402916, 3.631519], [3.920301, 1.238928, 11.197285], [3.974964, 1.298423, 18.747626], [1.283658, 3.973774, 3.997593], [1.435699, 4.117072, 11.542073], [1.399947, 4.087559, 19.123722], [3.941912, 4.098482, 3.639651], [4.110446, 3.923588, 11.181892], [4.125707, 3.911695, 18.780892], [5.125879, 5.243459, 5.699551], [5.121813, 5.239469, 13.264625], [2.95531, 2.701707, 5.70203], [2.965591, 2.690611, 13.264625], [2.933611, 2.613888, 20.854102], [-0.015673, 0.016892, -0.115913], [0.0, 0.0, 7.579786], [-0.002872, -0.013848, 15.158559], [2.678, 2.678, 7.579786], [2.681004, 2.682427, 15.16049], [0.001376, -0.000782, 3.802889], [0.0, 0.0, 11.369679], [0.006515, 0.009738, 18.968424], [2.673557, 2.694259, 3.827912], [2.678, 2.678, 11.369679], [2.669396, 2.668566, 18.955112], [2.685082, 5.325759, 1.934019], [2.708336, 5.273633, 9.474732], [2.708077, 5.268075, 17.103891], [-0.00156, 2.445809, 1.917226], [0.036432, 2.466905, 9.474732], [0.038848, 2.44362, 16.981323], [2.663702, 0.054711, 5.688892], [2.647664, 0.082367, 13.264625], [5.339539, 2.877933, 5.717794], [5.319568, 2.889095, 13.264625], [5.331688, 2.800801, 20.477555], [1.005668, 1.67994, 22.616022], [1.029323, 1.646677, 30.429579], [1.023825, 1.653829, 38.277154], [3.706039, 1.038993, 23.061302], [3.707323, 1.031323, 30.909414], [3.699003, 1.048267, 38.772675], [3.917707, 1.226393, 0.245745], [1.663934, 4.349644, 22.59152], [1.648677, 4.324677, 30.429579], [1.642022, 4.330006, 38.276045], [4.341818, 3.701421, 23.029612], [4.326677, 3.709323, 30.909414], [4.308026, 3.717985, 38.774909], [4.180654, 3.938744, 0.256766], [0.313643, 0.08179, 24.781687], [0.317866, 0.08571, 32.634513], [0.31405, 0.098648, 40.491735], [2.369288, 2.780506, 24.781832], [2.360134, 2.76371, 32.634513], [2.315548, 2.782832, 40.465399], [1.030596, 1.651083, 26.977538], [1.029323, 1.646677, 34.839448], [1.028892, 1.664365, 42.695281], [3.707501, 1.03571, 26.502515], [3.707323, 1.031323, 34.359613], [3.702946, 1.060512, 42.198152], [1.649894, 4.329427, 26.988911], [1.648677, 4.324677, 34.839448], [1.641097, 4.334906, 42.692158], [4.330177, 3.711281, 26.507607], [4.326677, 3.709323, 34.359613], [4.30417, 3.732806, 42.199603], [5.08768, 5.31247, 20.857315], [5.035745, 5.273856, 28.706173], [5.038134, 5.27029, 36.564547], [5.044375, 5.304903, 44.432552], [2.998534, 2.591876, 28.706652], [2.995866, 2.59229, 36.564547], [3.00315, 2.617598, 44.374664], [-0.000865, 0.001751, 22.813477], [0.0, 0.0, 30.669496], [-0.003622, 0.005648, 38.568664], [2.677876, 2.680018, 22.817483], [2.678, 2.678, 30.669496], [2.668813, 2.685091, 38.483176], [2.659849, 2.737487, -0.172384], [-0.000783, 0.004547, 26.744984], [0.0, 0.0, 34.59953], [-0.022267, 0.009674, 42.541284], [2.680207, 2.684616, 26.746794], [2.678, 2.678, 34.59953], [2.651118, 2.693755, 42.34956], [2.660666, 5.226665, 24.788378], [2.668278, 5.217254, 32.634513], [2.658051, 5.233321, 40.482078], [0.012076, 2.543451, 24.78886], [0.009722, 2.539254, 32.634513], [-0.019265, 2.53099, 40.487096], [2.673058, 0.081225, 20.705112], [2.68769, 0.143635, 28.71039], [2.687722, 0.138746, 36.564547], [2.657265, 0.140052, 44.418725], [5.348364, 2.820115, 28.707363], [5.346278, 2.816746, 36.564547], [5.347376, 2.805958, 44.444456]]}}, "run_times": ["r²SCAN relaxation of a strained layer in the DFT code, 4 runs (20 atoms): 20 to 31 s each on 16 vCPUs (AMD EPYC).", "r²SCAN bands and permittivity of a strained layer in the DFT code, 2 runs (20 atoms): 49 to 80 s each on 16 vCPUs (AMD EPYC).", "r²SCAN, HSE06, dielectric-dependent hybrid and spin–orbit levels of a strained layer in the DFT code, 2 runs (20 atoms): 56 to 73 s each on 16 vCPUs (AMD EPYC).", "r²SCAN relaxation of the superlattice (120 atoms): 219 s on 16 vCPUs (AMD EPYC)."]}